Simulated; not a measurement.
{"formula": "P4ON6", "space_group": "Pnnm", "property": "Seebeck coefficient against doping and temperature", "of": {"carriers": "holes"}, "method": {"name": "Boltzmann equation at a constant relaxation time, on HSE06's bands with spin–orbit coupling, as our own script fitted them to its levels and r²SCAN's", "program": "The DFT code and BoltzTraP2 26.3.1"}, "notes": ["BoltzTraP2 interpolated the bands from 332 k-points that symmetry leaves distinct, and misses further points near the edges by about 2 meV.", "Each mass is that of one parabolic band with as many holes and the same conductivity or Seebeck coefficient.", "The values without an axis are for grains of all orientations side by side.", "While one sign of carrier conducts, the coefficient depends on how the relaxation time changes with energy, and not on its length. The second set of values has scattering in proportion to the density of states, which in doped crystals missed measurements by more, nearly always falling short, and sometimes had the wrong sign.", "Doping only moves the Fermi level in the static crystal's bands, which is crude at 10²¹ per cm³. Phonon drag and polarons are left out, and whether the crystal can be so doped or so heated isn't calculated.", "The remaining notes are on the crystal's structure and ground state.", "The gap in r²SCAN is typically 20 to 30% too narrow, by our tests."], "caution": "Some of these results are doubtful; see the notes after them.", "structure": {"cell": {"a": 6.115, "b": 6.859, "c": 6.839}, "sites": [["P", "4e", 0, 0, 0.1859], ["P", "4g", 0.2057, 0.36, 0], ["O", "2c", 0, 0.5, 0], ["N", "4g", 0.1021, 0.137, 0], ["N", "8h", 0.1754, 0.8795, 0.2986]], "relaxed_in": "r²SCAN", "starting_structure": "a calculated one from the Materials Project"}, "values": {"net_doping_per_cm3": [1e+18, 1e+19, 1e+20, 1e+21], "seebeck_coefficient_microvolt_per_K": {"300 K": [752, 554, 356, 167], "600 K": [821, 623, 425, 228], "900 K": [852, 653, 455, 256]}, "seebeck_coefficient_with_scattering_by_density_of_states_microvolt_per_K": {"300 K": [713, 515, 319, 141], "600 K": [802, 604, 406, 214], "900 K": [841, 643, 445, 248]}, "seebeck_coefficient_by_axis_microvolt_per_K": {"a": {"300 K": [737, 538, 340, 141], "600 K": [812, 614, 416, 223], "900 K": [857, 659, 461, 265]}, "b": {"300 K": [743, 545, 348, 156], "600 K": [829, 630, 433, 240], "900 K": [881, 683, 484, 289]}, "c": {"300 K": [756, 558, 360, 172], "600 K": [822, 624, 426, 228], "900 K": [848, 649, 451, 252]}}, "conductivity_over_relaxation_time_1e18_per_ohm_m_s": {"300 K": [0.0097, 0.097, 0.96, 9.1], "600 K": [0.0085, 0.085, 0.84, 8.2], "900 K": [0.0076, 0.076, 0.76, 7.4]}, "conductivity_over_relaxation_time_by_axis_1e18_per_ohm_m_s": {"a": {"300 K": [0.0041, 0.041, 0.41, 3.7], "600 K": [0.0032, 0.032, 0.32, 3.0], "900 K": [0.0028, 0.028, 0.28, 2.7]}, "b": {"300 K": [0.0021, 0.021, 0.21, 2.0], "600 K": [0.0018, 0.018, 0.18, 1.8], "900 K": [0.0018, 0.018, 0.18, 1.8]}, "c": {"300 K": [0.023, 0.23, 2.3, 22], "600 K": [0.02, 0.2, 2.0, 20], "900 K": [0.018, 0.18, 1.8, 18]}}, "fermi_level_below_the_valence_band_top_eV": {"300 K": [-0.17, -0.11, -0.05, 0.03], "600 K": [-0.38, -0.26, -0.14, -0.01], "900 K": [-0.62, -0.44, -0.26, -0.07]}, "conductivity_mass_in_electron_masses": {"300 K": [2.9, 2.9, 2.9, 3.1], "600 K": [3.3, 3.3, 3.3, 3.4], "900 K": [3.7, 3.7, 3.7, 3.8]}, "seebeck_mass_in_electron_masses": {"300 K": [7.4, 7.4, 7.4, 7.1], "600 K": [6.3, 6.3, 6.3, 6.1], "900 K": [5.3, 5.3, 5.3, 5.1]}, "highest_power_factor_over_relaxation_time_1e10_W_per_m_K2_s": {"300 K": 25, "600 K": 43, "900 K": 49}, "doping_at_that_power_factor_per_cm3": {"300 K": 1e+21, "600 K": 1e+21, "900 K": 1e+21}, "seebeck_coefficient_at_that_power_factor_microvolt_per_K": {"300 K": 167, "600 K": 228, "900 K": 256}, "gap_of_these_bands_eV": 6.02}, "ground_state": {"method": "r²SCAN", "program": "dft", "energy_above_hull_meV_per_atom": 0, "magnetic_order": "none"}, "notes_on_the_results": {"notes": ["The bands are r²SCAN's, corrected by a fit to HSE06's own levels at 38 k-points. Near the edges the fit misses a point that is left out of it by about 2 meV, on average.", "The bands have a gap of 6.02 eV, against a gap of 5.12 eV in r²SCAN with spin–orbit coupling.", "Within 0.3 eV of their top, the valence bands have maxima at the zone-boundary point k = (0, 0, 0.5) (one valley, shared by 2 bands), at the zone-boundary point k = (0.5, 0.5, 0.5) (one valley, 0.07 eV lower) and at the zone-boundary point k = (0, 0.5, 0.5) (one valley, shared by 2 bands, 0.10 eV lower). Here k is in the reciprocal axes of the conventional cell. Valleys with a barrier of under 15 meV between them count as one.", "The highest power factor is sought among the dopings of 10¹⁷ to 10²¹ per cm³ that give the coefficient the carriers' own sign, and leave the Fermi level within 0.5 eV of the gap. At 300, 600 and 900 K it is still rising at one of those limits."], "on_the_method": {"known_error": "In our only tests with gaps over 1 eV in r²SCAN, on three oxides and TiCoSb, whose gaps reach 2.2 eV, it fell short of all 14 measured coefficients, typically by a third."}}, "run_times": {"this_property": ["r²SCAN+SOC single point with band energies, 8 runs (22 atoms, 36 k-points): from 9 s (bands at 6 k-points) to 45 s (bands at 82 k-points) on 16 vCPUs (AMD EPYC), summing to 3.6 min.", "Gaussian-process model of a hybrid's correction to the bands, 3 runs: 1 to 2 s each on 4 vCPUs (Intel Xeon), summing to 5 s.", "HSE06+SOC single point with band energies, 3 runs (22 atoms, 3×3×3 k-mesh, light settings): from 2.2 min (bands at 9 k-points) to 3.7 min (bands at 12 k-points) on 16 vCPUs (AMD EPYC), summing to 8.1 min.", "BoltzTraP2, band interpolation and Boltzmann transport (22 atoms, 12 bands, 332 irreducible k-points): 10 s on 4 vCPUs (Intel Xeon).", "BoltzTraP2, band interpolation and search for valleys (22 atoms, 12 bands, 332 irreducible k-points): 8 s on 4 vCPUs (Intel Xeon).", "Together these used 3.1 vCPU-hours."]}}